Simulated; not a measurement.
{"formula": "RbCo2F6", "space_group": "C2/m", "property": "band gap", "method": {"name": "HSE06, without phonons or spin–orbit coupling", "program": "dft", "known_error": "In our tests on 44 magnetic insulators of 3d metals, HSE06 missed the measured gap, mostly an edge of absorption, by 0.7 eV on average, and was usually too wide."}, "notes": ["Whether the gap is direct is judged in the zone of the magnetic cell, which is twice as large as the crystal's primitive cell and folds its bands.", "HSE06 can hold up moments and open a false gap in a compound that is really a metal, as many with one d electron or a mixed valence are.", "The remaining notes are on the crystal's structure and ground state.", "r²SCAN+U can choose the wrong magnetic order, or give one to a crystal that really has none.", "With a U, an order of the d orbitals can distort a crystal far more than it really does."], "caution": "The crystal's structure or ground state is in some doubt; see the notes after the results.", "structure": {"cell": {"a": 13.13, "b": 9.24, "c": 5.312, "beta": 113.73}, "sites": [["Rb", "2a", 0, 0, 0], ["Rb", "2d", 0, 0.5, 0.5], ["Co", "8j", 0.2499, 0.1669, 0.7493], ["F", "4i", 0.1622, 0, 0.7807], ["F", "4i", 0.3382, 0, 0.7242], ["F", "8j", 0.1576, 0.1963, 0.3519], ["F", "8j", 0.1594, 0.307, 0.8497]], "relaxed_in": "r²SCAN+U (U = 2.3 eV on Co)", "starting_structure": "a calculated one from the Alexandria database"}, "values": {"band_gap_eV": 0.56, "gap_type": "direct", "least_direct_gap_eV": 0.56, "sizes_of_the_largest_moments_within_atomic_spheres_μB": {"Co": 2.96, "F": 0.14}}, "ground_state": {"method": "r²SCAN+U", "program": "dft", "energy_above_hull_meV_per_atom": 47, "band_gap_eV": 0.16, "magnetic_order": "antiferromagnetic"}, "notes_on_the_results": {"notes": ["The remaining notes are on the crystal's structure and ground state.", "The crystal's structure is within 0.1 Å of space group P-31m.", "The crystal's relaxation began in space group P-31m with 9 atoms in the primitive cell, and didn't keep that symmetry.", "Another structure of this formula, one built by analogy in space group Fd-3m, lies 21 meV per atom below the crystal."]}, "run_times": {"this_property": ["HSE06 single point with band energies, 3 runs (36 atoms, 16 k-points, spin-polarised): from 2.3 min (bands at 3 k-points) to 3.3 min (bands at 5 k-points) on 32 vCPUs (Intel Xeon), summing to 8.4 min.", "PBEsol+U single point, 2 runs (36 atoms, 9 k-points, spin-polarised): 18 to 22 s each on 4 vCPUs (Intel Xeon).", "PBEsol+U search for the lowest filling of the orbitals (36 atoms, 9 k-points, spin-polarised, light settings): 11 min on 4 vCPUs (Intel Xeon).", "Together these used 5.3 vCPU-hours."]}}